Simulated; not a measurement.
{"formula": "NaSc(SeO3)2", "space_group": "Pnma", "property": "relaxed structure and ground state", "method": {"name": "rVV10", "program": "VASP 6.6.1", "in_general": "The crystal is relaxed with density functional theory in VASP, a plane-wave PAW code, using rVV10, a nonlocal van der Waals functional, with spin. DFT starts from a learned potential's guess (PET-MAD or PET-OMat) where that lies near the starting structure, and from the starting structure too where the guess goes far. A few collinear magnetic orders are tried wherever a moment survives, and the relaxation keeps the starting symmetry unless such an order lowers it. All this is at 0 K, for perfectly ordered crystals, without zero-point energy, spin–orbit coupling or a Hubbard U. VASP gives the energies, forces and stresses, and our own optimiser moves the atoms and the cell, with the stress corrected for the finite cutoff."}, "structure": {"cell": {"a": 12.758, "b": 5.574, "c": 8.218}, "sites": [["Na", "4c", 0.1085, 0.25, 0.0115], ["Sc", "4c", 0.402, 0.25, 0.2033], ["Se", "4c", 0.2067, 0.25, 0.4993], ["Se", "4c", 0.4258, 0.25, 0.7817], ["O", "4c", 0.3376, 0.25, 0.4405], ["O", "4c", 0.4761, 0.25, 0.978], ["O", "8d", 0.0058, 0.5107, 0.1947], ["O", "8d", 0.2119, 0.0053, 0.6312]], "relaxed_in": "rVV10", "starting_structure": "a measured one from the Crystallography Open Database", "before_relaxation": {"space_group": "Pnma", "cell": {"a": 12.807, "b": 5.465, "c": 8.141}, "sites": [["Na", "4c", 0.1139, 0.25, 0.0119], ["Sc", "4c", 0.4001, 0.25, 0.1999], ["Se", "4c", 0.2076, 0.25, 0.4948], ["Se", "4c", 0.4312, 0.25, 0.7818], ["O", "4c", 0.3338, 0.25, 0.4359], ["O", "4c", 0.4751, 0.25, 0.9762], ["O", "8d", 0.0029, 0.5123, 0.1993], ["O", "8d", 0.2102, 0.0089, 0.6233]]}}, "values": {"volume_Å3_per_atom": 14.61, "density_g_per_cm3": 3.66, "formation_energy_eV_per_atom": -1.837, "band_gap_eV": 3.68, "least_direct_gap_eV": 3.7, "magnetic_order": "none"}, "measured": ["Measured at 298 K: a = 12.807 Å, b = 5.465 Å and c = 8.141 Å (Song and Ok, Inorganic Chemistry, 2015; COD 4342919). The relaxed volume is 2.6% larger. In the measured cell, the relaxed fractional coordinates put every atom within 0.08 Å of its measured place."], "notes_on_the_results": {"notes": ["Relaxed NaSc(SeO₃)₂: space group Pnma, 40 atoms in the primitive cell, 14.61 Å³ per atom, 3.66 g/cm³", "Neighbours: Na has 8 O at 2.47 to 2.93 Å [1 more O at 3.48 Å]. Sc has 6 O (1 at 2.08, 3 at 2.12 and 2 at 2.14 Å) [ScO₆ octahedron, angles 83 to 94°]. Se1 and Se2 have 3 O at 1.74 to 1.75 Å [SeO₃ trigonal pyramid]. O1 has 1 Se at 1.74 Å, 1 Sc at 2.12 Å (Se–O–Sc 129°) and 2 Na at 2.93 Å. O2 has 1 Se at 1.74 Å and 1 Sc at 2.08 Å (Se–O–Sc 131°). O3 has 1 Se at 1.75 Å, 1 Sc at 2.14 Å (Se–O–Sc 132°) and 2 Na at 2.47 and 2.60 Å. O4 has 1 Se at 1.74 Å, 1 Sc at 2.12 Å (Se–O–Sc 132°) and 1 Na at 2.87 Å. The shortest Na–Sc distance is 3.53 Å and Na–Na 3.93 Å.", "Formation energy: −1.837 eV per atom, from bcc Na (space group Im-3m), hcp Sc (space group P6_3/mmc), trigonal Se (space group P3_121) and O₂ molecules.", "Magnetism: no moments survive from a start with parallel spins.", "Band gap (rVV10): 3.68 eV, indirect, from Γ to a point near k = (0, 0.11, 0.35). At their nearest, the two edges' k-points lie 0.30 Å⁻¹ apart. The least direct gap is 3.70 eV, at a point near k = (0, 0.12, 0). Here k is in the reciprocal axes of the conventional cell."]}, "run_times": {"this_calculation": ["The learned potential PET-MAD, first guess at the structure, which DFT may not use (40 atoms): 17 s on 4 vCPUs (AMD EPYC).", "VASP, rVV10 single point, 2 runs (40 atoms): 3.6 min (12 k-points, spin-polarised, light settings) and 4.2 min (36 k-points) on 32 vCPUs (AMD EPYC).", "The learned potential PET-OMat, finite-difference Hessian to precondition DFT's relaxation (40 atoms): 10 s on 4 vCPUs (Intel Xeon).", "VASP, rVV10 relaxation (40 atoms, 12 k-points, 4 steps): 7.7 min on 32 vCPUs (AMD EPYC).", "VASP, rVV10 single point with band energies (40 atoms, 16 k-points, bands at 104 k-points): 21 min on 32 vCPUs (AMD EPYC).", "Together these used 19 vCPU-hours."]}}